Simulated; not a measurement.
{"formula": "SrLa6Te8", "space_group": "Fm-3m", "property": "Bader charges", "method": {"name": "r²SCAN+rVV10, with Bader's analysis of the density", "program": "our DFT code", "known_error": "In our tests on over 100 crystals, our DFT code's and VASP's mean charges of an element differed by 0.01 e in the median, and by about 0.3 e at most, in perchlorates, where our DFT code's match a calculation with all the electrons."}, "notes": ["Sites are numbered by element in the order of the structure's list, and are given only where an element's atoms differ by 0.05 e or more.", "A Bader charge is not an oxidation state: in a salt it's usually smaller, and in an alloy it also counts how the atoms share the space.", "Our own script averages the atoms' charges, and gives any maximum of the density on a bond between two like atoms of a non-metal or metalloid to those atoms.", "Electrons between the atoms, as in an electride, count as an atom's unless the density has a maximum there.", "The values leave out spin–orbit coupling."], "structure": {"cell": {"a": 12.909}, "sites": [["Sr", "4a", 0, 0, 0], ["La", "24d", 0, 0.25, 0.25], ["Te", "8c", 0.25, 0.25, 0.25], ["Te", "24e", 0.256, 0, 0]], "relaxed_in": "r²SCAN+rVV10", "starting_structure": "a calculated one from the Alexandria database"}, "values": {"mean_charges_e": {"Sr": 1.43, "La": 1.58, "Te": -1.37}, "charges_of_unlike_sites_e": {"Te1": -1.47, "Te2": -1.33}, "mean_basin_volumes_Å3": {"Sr": 19.9, "La": 24.5, "Te": 46.2}}, "ground_state": {"method": "r²SCAN+rVV10", "program": "our DFT code", "energy_above_hull_meV_per_atom": 16, "magnetic_order": "none"}, "run_times": {"this_property": ["Our DFT code, r²SCAN+rVV10 single point with Bader charges (15 atoms, 6×6×6 k-mesh): 22 s on 16 vCPUs (AMD EPYC)."]}}